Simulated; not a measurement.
{"formula": "Sr3Ag2Sb4", "space_group": "C2/m", "property": "Bader charges", "method": {"name": "r²SCAN+rVV10, with Bader's analysis of the density", "program": "our DFT code", "known_error": "In our tests on over 100 crystals, our DFT code's and VASP's mean charges of an element differed by 0.01 e in the median, and by about 0.3 e at most, in perchlorates, where our DFT code's match a calculation with all the electrons."}, "notes": ["Sites are numbered by element in the order of the structure's list, and are given only where an element's atoms differ by 0.05 e or more.", "A Bader charge is not an oxidation state: in a salt it's usually smaller, and in an alloy it also counts how the atoms share the space.", "Our own script averages the atoms' charges, and gives any maximum of the density on a bond between two like atoms of a non-metal or metalloid to those atoms.", "Electrons between the atoms, as in an electride, count as an atom's unless the density has a maximum there.", "The values leave out spin–orbit coupling."], "values": {"mean_charges_e": {"Sr": 1.4, "Ag": -0.26, "Sb": -0.92}, "charges_of_unlike_sites_e": {"Sb1": -1.01, "Sb2": -0.83}, "mean_basin_volumes_Å3": {"Sr": 20.6, "Ag": 22.9, "Sb": 38.5}}, "structure": {"cell": {"a": 12.507, "b": 4.751, "c": 9.258, "beta": 107.96}, "sites": [["Sr", "2a", 0, 0, 0], ["Sr", "4i", 0.379, 0, 0.3161], ["Ag", "4i", 0.2984, 0, 0.6322], ["Sb", "4i", 0.0871, 0, 0.3822], ["Sb", "4i", 0.2889, 0, 0.9314]], "relaxed_in": "r²SCAN+rVV10", "starting_structure": "a calculated one from the Alexandria database"}, "ground_state": {"method": "r²SCAN+rVV10", "program": "our DFT code", "energy_above_hull_meV_per_atom": 94, "magnetic_order": "none"}, "run_times": {"this_property": ["Our DFT code, r²SCAN+rVV10 single point with Bader charges (9 atoms, 392 k-points): 27 s on 16 vCPUs (Intel Xeon)."]}}